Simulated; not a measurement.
{"formula": "Bi3Ga5O12", "space_group": "Ia-3d", "property": "point defect", "of": {"defect": "Bi on Ga's site", "site": ["Ga", "16a", 0, 0, 0]}, "method": {"name": "HSE06 supercell at one k-point, with the atoms held where r²SCAN left them after a search in PBEsol, and corrected for its size", "program": "VASP 6.6.1, with our DFT code for the band gap and the permittivities, and pydefect 0.10.1 for the correction"}, "notes": ["Charges from +2 to 0 were calculated, in a supercell of 80 atoms whose images lie 10.9 Å apart. There, at one mean-value k-point, away from Γ, VASP relaxed twelve defect structures with PBEsol, and then, with r²SCAN, the best at each charge that the defect held. A relaxation stops, often at its first step in the second functional, once it is predicted to gain under 4 meV more in the first or 8 meV in the second, and that gain is counted. One that runs out of steps may have up to 50 meV left. The size correction (after Kumagai and Oba) uses a static permittivity of 54. Of two sites it is on the one that is lowest at a charge of +2, by 1.36 eV in PBEsol. Its other charges were started only there, and on another site its levels may differ.", "Only the nearest neighbours are listed, so longer bonds may be left out.", "In such a compound of Bi, HSE06's gap may be too wide as well as too narrow, and the levels' depths err with it.", "The remaining notes are on the crystal's structure and ground state.", "With spin–orbit coupling a gap in r²SCAN is usually too narrow, so it needn't be nearer the real one than the gap without."], "caution": "Some of these results are doubtful; see the notes after them.", "values": {"host_band_gap_eV": 4.41, "stable_charges": [2, 0], "further_charges_may_be_stable": true, "transition_levels": [{"charges": "+2/0", "above_valence_band_eV": 1.45, "below_conduction_band_eV": 2.96}]}, "structure": {"cell": {"a": 12.534}, "sites": [["Bi", "24c", 0.125, 0, 0.25], ["Ga", "16a", 0, 0, 0], ["Ga", "24d", 0.375, 0, 0.25], ["O", "96h", 0.0311, 0.0514, 0.6478]], "relaxed_in": "r²SCAN", "starting_structure": "a calculated one from the Alexandria database"}, "ground_state": {"method": "r²SCAN", "program": "our DFT code", "energy_above_hull_meV_per_atom": 25, "magnetic_order": "none"}, "notes_on_the_results": {"notes": ["VASP then ran HSE06 on three of the defect's structures and on the perfect cell, with the atoms held. Those are the states that were stable in r²SCAN or might become so, and the hybrid hasn't tested any other charge. The valence-band top is the perfect cell's highest level, moved by r²SCAN's step from its k-point to the true top, and the gap of 4.4 eV is HSE06's by our DFT code. These values leave out spin–orbit coupling, which narrows the ground state's gap by 0.59 eV.", "As the Fermi level rises through the gap, the defect's charge goes from +2 to 0. (+2/0) lies 1.45 eV above the valence-band top and 2.96 eV below the conduction-band bottom. It takes more than one electron at once (negative U), and there the charge +1 lies 0.21 eV higher. No negative state was found to be stable in the gap.", "Counting from the valence-band top, the study from r²SCAN's energies, in the same gap, has (+2/0) at 1.45 eV.", "At a charge of +2, it has 6 O at 2.10 Å, where Ga had 6 O at 2.00 Å. At a charge of 0, it has 6 O at 2.31 Å, where Ga had 6 O at 2.00 Å.", "No run was made at a negative charge, since the search stops where PBEsol shows no level of the defect's own for more electrons, so such a state isn't ruled out.", "The remaining notes are on the crystal's structure and ground state.", "The ground state's band edges weren't searched for again with spin–orbit coupling, so its gap with that may be too wide.", "Without spin–orbit coupling, a wide gap in r²SCAN of an oxide of Bi is typically within about 10% of the measured edge of absorption."], "on_the_method": {"known_error": "This sort of defect wasn't checked systematically, but donors' levels deeper than 0.1 eV were 0.3 eV from measured ones on average, and anion vacancies' 0.5 eV."}}, "run_times": {"this_property": ["Our DFT code, r²SCAN single point (80 atoms, 3×3×3 k-mesh): 11 s on 16 vCPUs (AMD EPYC).", "Our DFT code, HSE06 single point with band energies (80 atoms, 2×2×2 k-mesh, bands at 2 k-points): 6.7 min on 32 vCPUs (Intel Xeon).", "Our DFT code, r²SCAN single point with band energies (80 atoms, 3×3×3 k-mesh, bands at 4 k-points): 14 s on 16 vCPUs (AMD EPYC).", "Our DFT code, r²SCAN DFPT Γ-point phonons, permittivity and Born charges with their ground state (80 atoms, 3×3×3 k-mesh, further k-points of its own for the field's response): 8.0 min on 16 vCPUs (AMD EPYC).", "pydefect, finite-size charge corrections, 11 runs: 2 to 3 s each on 4 vCPUs, summing to 28 s.", "Its runs, timed or not, include those on the perfect crystal, and the semilocal search for the defect's structures."]}}